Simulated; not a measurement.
{"formula": "Ir3In2Sn2", "space_group": "C2/m", "property": "Mössbauer parameters", "of": {"nucleus": "193Ir"}, "method": {"name": "r²SCAN", "program": "dft", "known_error": "These runs use's own PAW data, which differ from the ground state's."}, "notes": ["Spin–orbit coupling is left out, which can move the gradients at and beside Ir, In and Sn. In our tests it moved some heavy elements' by next to nothing, and Bi's in Bi₂Se₃ by over half.", "Where the asymmetry is near 1, the signs and Vzz's axis say little."], "values": {"sites": {"Ir1": {"isomer_shift_mm_per_s": -0.51, "quadrupole_splitting_mm_per_s": -2.62, "Vzz_1e21_V_per_m2": -15.3, "asymmetry": 0.85, "Vzz_axis": "towards a neighbouring Ir"}, "Ir2": {"isomer_shift_mm_per_s": -0.51, "quadrupole_splitting_mm_per_s": 1.06, "Vzz_1e21_V_per_m2": 6.42, "asymmetry": 0.65, "Vzz_axis": "at 89° to its shortest bond (to Ir)"}}, "mean_isomer_shift_mm_per_s": -0.51}, "structure": {"cell": {"a": 12.616, "b": 4.229, "c": 5.516, "beta": 107.25}, "sites": [["Ir", "2a", 0, 0, 0], ["Ir", "4i", 0.2161, 0, 0.3474], ["In", "4i", 0.1773, 0, 0.8251], ["Sn", "4i", 0.4352, 0, 0.6864]], "relaxed_in": "r²SCAN", "starting_structure": "a calculated one from the Alexandria database"}, "ground_state": {"method": "r²SCAN", "program": "dft", "energy_above_hull_meV_per_atom": 114, "magnetic_order": "none"}, "notes_on_the_results": {"notes": ["The parameters are for atoms at rest. Velocities are for the γ ray of 73 keV. The splitting has the sign of eQVzz, for the ground level's tabulated quadrupole moment Q of +751 mb (Stone, IAEA, INDC(NDS)-0833, 2021). A site's number counts its element's sites in the structure's order.", "By Löwdin's projections in the DFT code, Ir1's d orbitals hold 8.22 electrons, and dxy + dx²−y² − (dxz + dyz)/2 − dz² is +0.14, with z along the axis of Vzz; Ir2's d orbitals hold 8.12 electrons, and dxy + dx²−y² − (dxz + dyz)/2 − dz² is −0.16, with z along the axis of Vzz. These counts move charge from anions to cations, so they compare only between sites with like neighbours, and to about 0.03 electron. A positive imbalance makes Vzz more positive, but uneven p orbitals, which aren't counted, often outweigh it.", "The isomer shift is against Ir metal, from the density at the nucleus by a straight line that is fitted to the measured shifts of 7 sites. So few sites make the known error itself unsure, and five of them are complex ions, which we calculated in salts of our own choice."]}, "run_times": {"this_property": ["r²SCAN single point with electric field gradients (7 atoms, 3,087 k-points): 63 s on 16 vCPUs (Intel Xeon).", "r²SCAN single point with electric field gradients on a coarser k-mesh as a check (7 atoms, 1,350 k-points): 56 s on 4 vCPUs (Intel Xeon).", "r²SCAN single point (7 atoms, 720 k-points): 14 s on 16 vCPUs (AMD EPYC).", "Together these used 24 vCPU-minutes."]}}